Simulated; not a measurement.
{"formula": "Rb2TlVCl6", "space_group": "P2_1/m", "property": "electric field gradients and quadrupole couplings", "method": {"name": "r²SCAN+U+rVV10 (U = 1 eV on V)", "program": "dft", "known_error": "In our tests on 74 crystals, none a known magnet or with a U, 83 quadrupole couplings lay typically 10% from the measured ones, but small ones can be far off, and in four salts with nearly degenerate d orbitals Fe's Mössbauer splittings were mostly 1.6 to 3 times too large."}, "notes": ["The gradients are for atoms at rest. Vzz is the tensor's principal value of largest size. A coupling is the size of eQVzz/h, for the isotope's tabulated quadrupole moment Q (Stone, IAEA, INDC(NDS)-0833, 2021). A site's number counts its element's sites in the structure's order.", "Spin–orbit coupling is left out, which can move the gradients at and beside Tl. In our tests it moved some heavy elements' by next to nothing, and Bi's in Bi₂Se₃ by over half.", "We haven't compared a gradient at Tl with measurement, so the known error doesn't cover it.", "The gradients are those of the magnetic state, whose order, uneven filling of the orbitals or slight distortion can give a site a gradient or an asymmetry that the structure's symmetry forbids. Where it makes a site's atoms differ, the largest is given. An NQR line leaves out the hyperfine field of that order, which would split it.", "The remaining notes are on the crystal's structure and ground state.", "In our tests on five chlorides and bromides, the gap in r²SCAN with a U was up to 1.5 eV too narrow.", "r²SCAN+U+rVV10 can choose the wrong magnetic order, or give one to a crystal that really has none.", "With a U, an order of the d orbitals can distort a crystal far more than it really does."], "caution": "Some of these results are doubtful; see the notes after them.", "structure": {"cell": {"a": 7.9, "b": 7.128, "c": 10.653, "beta": 100.58}, "sites": [["Rb", "2e", 0.1841, 0.25, 0.053], ["Rb", "2e", 0.2333, 0.25, 0.5138], ["Tl", "2e", 0.6801, 0.25, 0.2208], ["V", "2e", 0.7913, 0.25, 0.7223], ["Cl", "2e", 0.7678, 0.25, 0.943], ["Cl", "2e", 0.8161, 0.25, 0.5012], ["Cl", "4f", 0.0155, 0.0164, 0.7641], ["Cl", "4f", 0.4207, 0.5104, 0.3177]], "relaxed_in": "r²SCAN+U+rVV10 (U = 1 eV on V)", "starting_structure": "a calculated one from the Alexandria database"}, "values": {"sites": {"Rb1": {"Vzz_1e21_V_per_m2": 2.05, "asymmetry": 0.17, "isotope": "87Rb", "quadrupole_coupling_size_MHz": 6.62, "highest_NQR_line_MHz": 3.32}, "Rb2": {"Vzz_1e21_V_per_m2": -2.29, "asymmetry": 0.85, "isotope": "87Rb", "quadrupole_coupling_size_MHz": 7.39, "highest_NQR_line_MHz": 4.12}, "Tl": {"Vzz_1e21_V_per_m2": -5.66, "asymmetry": 0.58}, "V": {"Vzz_1e21_V_per_m2": 7.44, "asymmetry": 0.12, "isotope": "51V", "quadrupole_coupling_size_MHz": 9.35, "highest_NQR_line_MHz": 2.0}, "Cl1": {"Vzz_1e21_V_per_m2": 9.17, "asymmetry": 0.06, "Vzz_axis": "towards a neighbouring V", "isotope": "35Cl", "quadrupole_coupling_size_MHz": 18.1, "highest_NQR_line_MHz": 9.06}, "Cl2": {"Vzz_1e21_V_per_m2": 10.3, "asymmetry": 0.11, "Vzz_axis": "along c (towards a neighbouring V)", "isotope": "35Cl", "quadrupole_coupling_size_MHz": 20.4, "highest_NQR_line_MHz": 10.2}, "Cl3": {"Vzz_1e21_V_per_m2": 9.75, "asymmetry": 0.17, "Vzz_axis": "towards a neighbouring V", "isotope": "35Cl", "quadrupole_coupling_size_MHz": 19.3, "highest_NQR_line_MHz": 9.68}, "Cl4": {"Vzz_1e21_V_per_m2": 9.53, "asymmetry": 0.17, "Vzz_axis": "towards a neighbouring V", "isotope": "35Cl", "quadrupole_coupling_size_MHz": 18.8, "highest_NQR_line_MHz": 9.46}}}, "ground_state": {"method": "r²SCAN+U+rVV10", "program": "dft", "energy_above_hull_meV_per_atom": 32, "magnetic_order": "antiferromagnetic", "kind_of_order_is_decided_in_this_method": false}, "notes_on_the_results": {"notes": ["By Löwdin's projections, Cl2's p orbital along the axis of Vzz holds 1.72 electrons, and the two across it 1.92 each on average; Cl3's p orbital along the axis of Vzz holds 1.73 electrons, and the two across it 1.93 each on average; Cl4's p orbital along the axis of Vzz holds 1.72 electrons, and the two across it 1.92 each on average. These counts move charge from anions to cations, so they compare only between sites with like neighbours, and to about 0.03 electron. In our tests such counts followed large changes of a gradient, but not always those of about 10%.", "Where the asymmetry is near 1, Vzz's sign and axis say little.", "The remaining notes are on the crystal's structure and ground state.", "The crystal's relaxation moved far from the starting structure.", "The crystal's relaxation began in space group Pmmn with 20 atoms in the primitive cell, and didn't keep that symmetry.", "The magnetic order is undecided, since the lowest states are too close to rank with confidence.", "The gap depends on the order: in r²SCAN+U+rVV10 and on the same k-points, another state, with a net moment of 2.0 μB per formula unit, has a gap that is 0.07 eV narrower.", "The electrons with a U may settle in several states, and this is the lowest that a search found in this cell."]}, "run_times": {"this_property": ["r²SCAN+U+rVV10 single point with electric field gradients (20 atoms, 72 k-points, spin-polarised): 2.2 min on 16 vCPUs (Intel Xeon).", "r²SCAN+U+rVV10 single point (20 atoms, 72 k-points, spin-polarised): 2.0 min on 16 vCPUs (Intel Xeon).", "Together these used 68 vCPU-minutes."]}}